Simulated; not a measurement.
{"property": "XPS core-level shifts at a defect", "host": "hexagonal La₂O₃", "formula": "La2O3", "space_group": "P-3m1", "defect": "Zr on a site of La next to a vacancy of O", "symbol": "Zr_La–v_O(+3)", "charge": 3, "series": ["Core-level shifts of Zr in hexagonal La₂O₃", "Core-level shifts of the host's atoms around a guest on a site of La next to a vacancy of O in hexagonal La₂O₃"], "method": "Every value is calculated by DFT, and not measured, in the plane-wave PAW program VASP 6.6.1. The cell has 120 sites, on a lattice from r²SCAN in our DFT code, with one mean-value k-point, a cutoff of 410 eV and the PAW files La, O and Zr_sv. The start is the lowest state of this charge in an earlier search of many sites, shapes and spins, in r²SCAN and HSE06. Its relaxation is in the meta-GGA r²SCAN, as a closed shell. That state's bonds, charges and core levels are used to choose at most three atoms, within 5.5 Å of the defect. On that structure, r²SCAN, the screened hybrid HSE06 and the GGA PBEsol give each one's binding energy as the difference of two total energies (ΔSCF), without and with a whole core hole. Its electron leaves the cell, the valence electrons relax, and the atoms and the other core electrons are held. The hole has no spin, and there is no spin–orbit coupling. Such an energy holds a constant of the PAW file, so only its shift is given, from a reference in the same supercell. Our own code aligns each cell with the perfect one by its far atoms' core levels, and takes out the potential of a charged defect's images, as Kumagai and Oba's point charges (Phys. Rev. B 89, 195205) in the crystal's calculated static permittivity. Bader charges are from critic2, with the smooth valence density summed in the whole density's basins, so they can differ from all-electron ones. The warm-ups start from neutral atoms' density, which in a charged cell draws a harmless warning from VASP's mixer (BRMIX).", "definitions": "A positive shift is to a higher binding energy. It's that between two peaks of one sample, with one Fermi level, in the limit of few defects. A defect that moves the Fermi level also moves all the peaks together, which isn't counted. A charged defect's own potential is counted, with no screening by free carriers or by a nearby defect of the other sign. The initial-state part is from the Kohn–Sham core level in the ground state, and the screening part is the rest, which is negative where the electrons screen the hole better than at the reference. The final state is the one that an SCF with a closed shell reached, and there are no satellites, widths or intensities. Few atoms lie beside a dilute defect, so a shift doesn't show that its peak could be seen. A small v is a vacancy.", "lab_check": "This method missed its lab check, whose mark was a mean miss of 25%. On 36 shifts of a host's atom with one or two known bonds changed, r²SCAN's mean miss was 0.63 eV, or 56% of the measured shifts' mean size (59% in HSE06 and 52% in PBEsol). Of the 34 that were measured at 0.3 eV or more, it gave 33 the right sign and 1 almost no shift, but it gave the smaller shift of Si–H in silicon the wrong sign. All are lines of O, C, Si, Ge or As, so no metal's line was checked, and none was measured at a lone defect in a bulk crystal. They are of the same bond at a surface, at an interface or in a film, where its strain, screening and charge differ. Our shift was too large in 13 of the 14 where our defect was charged (mostly O–H), and too small in 15 of the 22 where it was neutral. On 6 shifts between two forms of a guest, mostly in heavily doped or implanted samples, r²SCAN's mean miss was 2.55 eV (89%), with every sign right. Most of that miss is from two shifts in SiO₂ between forms of opposite charge, which it made about 2.5 times too large.", "known_error": "In our tests in r²SCAN, a cell about twice as large moved 35 shifts at 16 charged defects by a mean 0.02 eV (1.5% of their mean size) and at most 0.08, and 12 shifts at 6 neutral ones by a mean 0.04 eV (6%) and at most 0.15, at a deep defect in silicon. A cutoff of 600 eV with harder PAW files for the light elements moved 20 shifts by a mean 0.01 eV (0.7%). Like atoms' core levels in the perfect cells differ by up to 0.04 eV, and mostly by under 0.01, so a shift of under 0.1 eV means little. Searching 61 defects again, with three times the random moves, found a lower state at 7 of their 183 stable charges (4%).", "lines": [{"line": "Zr 3d", "atom": "Zr1", "which": "the defect's own Zr", "neighbours_in_r²SCAN": "6 O at 2.14 to 2.18 Å", "Bader_charge_in_r²SCAN_e": 2.6, "against": "the line of Zr_La(+1) in the same crystal", "shift_eV": {"r²SCAN": 0.04, "HSE06": 0.05, "PBEsol": 0.03}, "agreement_between_methods": "The three methods agree that it's within 0.1 eV of zero. They span 0.02 eV.", "parts_in_r²SCAN_eV": {"initial_state": -0.05, "screening": 0.09}, "alignment_and_images_included_in_r²SCAN_eV": 0.17, "reference_sites_in_r²SCAN": [{"neighbours": "6 O at 2.06 to 2.24 Å", "Bader_charge_e": 2.58}]}, {"line": "O 1s", "atom": "O5", "which": "the O whose bonds the defect changes most, or one of several such, which is on or near a site of its own, 2.2 Å from the nearest part of the defect", "neighbours_in_r²SCAN": "1 Zr at 2.17 Å and 4 La at 2.65 to 2.83 Å", "Bader_charge_in_r²SCAN_e": -1.41, "against": "the line of O on the same kind of site in the perfect crystal", "shift_eV": {"r²SCAN": 0.67, "HSE06": 0.68, "PBEsol": 0.62}, "shift_from_the_mean_line_of_all_its_sites_eV": {"r²SCAN": 0.41, "HSE06": 0.42, "PBEsol": 0.36}, "agreement_between_methods": "The three methods agree on the sign. They span 0.06 eV, or 9% of their mean size.", "parts_in_r²SCAN_eV": {"initial_state": 0.58, "screening": 0.09}, "alignment_and_images_included_in_r²SCAN_eV": 0.2, "reference_sites_in_r²SCAN": [{"is_this_atom's": true, "share": 0.33, "neighbours": "6 La at 2.73 Å", "Bader_charge_e": -1.44, "shift_from_the_mean_eV": -0.26}, {"share": 0.67, "neighbours": "4 La at 2.37 to 2.45 Å", "Bader_charge_e": -1.36, "shift_from_the_mean_eV": 0.13}]}], "structure_in_r²SCAN": {"shape": "One Zr lies on a 7-fold site of La, with 6 O at 2.14 to 2.18 Å. A 4-fold site of O is empty, 2.63 Å from the Zr. The empty site of O is of kind 2 of 2, which has 4 La at 2.37 to 2.45 Å in the perfect crystal.", "largest_force_eV_per_Å": 0.04, "nearest_and_most_shifted_atoms": {"columns": "atom, x, y and z (Å from the defect's middle), Bader charge (e), and initial-state shift (eV; La 3d, O 1s and Zr 3d) from its own site in the perfect crystal, or for one of the defect's own atoms from its reference", "rows": ["Zr1 0.000 0.000 1.315 +2.60 -0.05", "O2 -1.602 0.930 0.251 -1.38 +0.49", "O3 1.602 0.930 0.250 -1.38 +0.48", "O4 0.000 -1.846 0.239 -1.38 +0.50", "O5 0.000 1.817 2.505 -1.41 +0.58", "O6 1.581 -0.922 2.492 -1.41 +0.57", "O7 -1.581 -0.921 2.493 -1.41 +0.57", "La8 0.000 -2.329 -2.119 +2.08 +0.27", "La9 2.046 1.177 -2.108 +2.08 +0.23", "La10 -2.047 1.177 -2.107 +2.08 +0.23", "O11 0.000 2.050 -3.300 -1.43 +0.42", "O12 1.787 -1.008 -3.332 -1.43 +0.40", "O13 -1.787 -1.010 -3.331 -1.43 +0.40", "La14 1.922 1.090 4.180 +2.11 +0.08", "La15 -1.923 1.089 4.181 +2.11 +0.07", "La16 0.000 -2.248 4.178 +2.11 +0.08", "La17 1.946 3.291 1.084 +2.10 +0.49", "La18 -1.949 3.291 1.085 +2.10 +0.48"]}, "references": {"Zr_La(+1)": "One Zr lies on a 7-fold site of La, with 6 O at 2.06 to 2.24 Å."}, "primitive_cell_Å": ["3.9352 0.0000 0.0000", "-1.9676 3.4080 0.0000", "0.0000 0.0000 6.1270"], "supercell_matrix": [[2, 4, 0], [2, -2, 0], [-1, -2, -2]], "nearest_image_Å": 13.6}, "run_times": ["r²SCAN relaxation in VASP, with core levels and a triplet's single point, 2 runs (119 to 120 atoms): 4,998 to 13,654 s each on 16 vCPUs (AMD EPYC, Intel Xeon).", "r²SCAN relaxation of the perfect cell in VASP, with core levels (120 atoms): 1,021 s on 16 vCPUs (AMD EPYC).", "r²SCAN single point in VASP, and its Bader charges in critic2, 3 runs (119 to 120 atoms): 481 to 2,693 s each on 16 vCPUs (AMD EPYC, Intel Xeon).", "r²SCAN single points without a core hole and with each, in VASP, from a semilocal warm-up, 3 runs (119 to 120 atoms): 2,306 to 4,298 s each on 16 vCPUs (AMD EPYC, Intel Xeon).", "HSE06 single point without a core hole, in VASP, from a semilocal warm-up, 3 runs (119 to 120 atoms): 1,283 to 1,692 s each on 16 vCPUs (AMD EPYC, Intel Xeon).", "HSE06 single point with a core hole, in VASP, from a semilocal warm-up, 5 runs (119 to 120 atoms): 1,027 to 1,758 s each on 16 vCPUs (AMD EPYC, Intel Xeon).", "PBEsol single points without a core hole and with each, in VASP, from a semilocal warm-up, 3 runs (119 to 120 atoms): 351 to 1,007 s each on 16 vCPUs (AMD EPYC, Intel Xeon).", "PBEsol single point without a core hole, in VASP, from a semilocal warm-up (120 atoms): 292 s on 16 vCPUs (AMD EPYC)."]}